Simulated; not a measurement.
{"formula": "AgTeO3", "space_group": "P2_1/m", "property": "point defect", "of": {"defect": "O vacancy", "site": ["O", "4f", 0.2626, 0.0639, 0.7224]}, "method": {"name": "DD-RSH-CAM supercell at one k-point, with the atoms held where r²SCAN left them after a search in PBEsol, and corrected for its size", "program": "VASP 6.6.1, with our DFT code for the band gap and the permittivities, and pydefect 0.10.1 for the correction", "known_error": "Seven anion vacancies' levels were 0.2 eV from measured ones on average."}, "notes": ["In our tests on nine oxides of Zn, Cd or main-group metals, DD-RSH-CAM's gap was always wider than the measured one, by 0.7 eV on average. So this gap may be too wide, and levels may lie nearer one edge or both than is given.", "The remaining notes are on the crystal's structure and ground state.", "r²SCAN puts Cu's and Ag's filled d levels too high, so such a compound's gap is typically 0.8 to 1.5 eV too narrow, and can close."], "caution": "Some of these results are doubtful; see the notes after them.", "structure": {"cell": {"a": 5.484, "b": 7.414, "c": 6.94, "beta": 101.42}, "sites": [["Ag", "2a", 0, 0, 0], ["Ag", "2e", 0.4301, 0.25, 0.1775], ["Te", "2c", 0, 0, 0.5], ["Te", "2e", 0.5171, 0.25, 0.6816], ["O", "2e", 0.6614, 0.25, 0.9448], ["O", "2e", 0.9021, 0.25, 0.4367], ["O", "4f", 0.2271, 0.0108, 0.3253], ["O", "4f", 0.2626, 0.0639, 0.7224]], "relaxed_in": "r²SCAN", "starting_structure": "a calculated one from the Materials Project"}, "values": {"host_band_gap_eV": 3.68, "stable_charges": [0, -2], "transition_levels": [{"charges": "0/-2", "above_valence_band_eV": 2.64, "below_conduction_band_eV": 1.04}]}, "ground_state": {"method": "r²SCAN", "program": "our DFT code", "energy_above_hull_meV_per_atom": 0, "magnetic_order": "none"}, "notes_on_the_results": {"notes": ["Charges from +2 to −2 were calculated, in a supercell of 80 atoms whose images lie 10.9 Å apart. There, at one mean-value k-point, away from Γ, VASP relaxed 16 defect structures with PBEsol, and then, with r²SCAN, the best at each charge that the defect held. A relaxation stops, often at its first step in the second functional, once it is predicted to gain under 4 meV more in the first or 8 meV in the second, and that gain is counted. One that runs out of steps may have up to 50 meV left. The size correction (after Kumagai and Oba) uses a static permittivity taken as 9 to 36 by axis. In our DFT code's perturbation theory with r²SCAN a polar vibration is too near zero in frequency to fix the permittivity, and that vibration is taken as real and very soft. Of three sites it is on the one that is lowest at a charge of 0, by 0.08 and 0.74 eV in PBEsol. Its other charges were started only there, and on another site its levels may differ. Of the four sites that O has, only three were calculated.", "VASP then ran DD-RSH-CAM on three of the defect's structures and on the perfect cell, with the atoms held. Those are the states that were stable in r²SCAN or might become so, and the hybrid hasn't tested any other charge. The valence-band top is the perfect cell's highest level, moved by r²SCAN's step from its k-point to the true top, and the gap of 3.7 eV is DD-RSH-CAM's by our DFT code. These values leave out spin–orbit coupling, which narrows the ground state's gap by 0.02 eV. DD-RSH-CAM's share of exact exchange falls from 100% at short range to 20% at long range, which is the inverse of the crystal's electronic permittivity, and is half way between at 0.3 Å.", "As the Fermi level rises through the gap, the defect's charge goes from 0 to −2. (0/−2) lies 2.64 eV above the valence-band top and 1.04 eV below the conduction-band bottom. It takes more than one electron at once (negative U), and there the charge −1 lies 0.63 eV higher. No positive state was found to be stable in the gap.", "Counting from the valence-band top, the study from r²SCAN's energies, in HSE06's gap of 2.7 eV, has (0/−2) at 1.76 eV. That puts (0/−2) 0.93 eV below HSE06's conduction-band bottom.", "At a charge of 0, its 2 nearest Te (at first 1.95 to 2.02 Å away) move by up to 0.3 Å outwards and 0.2 Å inwards. At a charge of −2, its 2 nearest Te (at first 1.95 to 2.02 Å away) move by up to 0.1 Å outwards and 0.1 Å inwards.", "At a charge of 0, DD-RSH-CAM leaves a force of 1.3 eV/Å, net of any in the perfect cell, on an atom, so that state might gain up to some tenths of an eV by relaxing.", "Another form of this crystal is 3 meV per atom lower, so this one may be unstable to a distortion that this supercell can't hold."]}, "run_times": {"this_property": ["Our DFT code, r²SCAN DFPT permittivity and Born charges with their ground state (20 atoms, 60 k-points, further k-points of its own for the field's response): 48 s on 16 vCPUs (AMD EPYC).", "Our DFT code, RPA@r²SCAN dielectric matrix at one q-point with its ground state (20 atoms, 2 k-points, 1,154 empty bands, 150 eV screening cutoff): 26 s on 16 vCPUs (AMD EPYC).", "Our DFT code, DD-RSH-CAM single point (20 atoms, 45 k-points): 83 s on 16 vCPUs (AMD EPYC).", "Our DFT code, DD-RSH-CAM's screened stand-in single point with band energies (20 atoms, 45 k-points, bands at 1 k-point): 1.7 min on 16 vCPUs (AMD EPYC).", "Our DFT code, r²SCAN single point (20 atoms, 36 k-points): 17 s on 4 vCPUs (AMD EPYC).", "Our DFT code, HSE06 single point with band energies (20 atoms, 45 k-points, bands at 1 k-point): 1.9 min on 16 vCPUs (AMD EPYC).", "Our DFT code, r²SCAN single point with band energies (20 atoms, 72 k-points, bands at 4 k-points): 20 s on 4 vCPUs (AMD EPYC).", "Our DFT code, r²SCAN DFPT Γ-point phonons, permittivity and Born charges with their ground state (20 atoms, 60 k-points, further k-points of its own for the field's response): 1.9 min on 16 vCPUs (AMD EPYC).", "Our DFT code, r²SCAN DFPT Γ-point phonons with their ground state (20 atoms, 224 k-points): 2.6 min on 16 vCPUs (AMD EPYC).", "pydefect, finite-size charge corrections, 15 runs: 2 to 3 s each on 4 vCPUs, summing to 35 s.", "Its runs, timed or not, include those on the perfect crystal, and the semilocal search for the defect's structures."]}}